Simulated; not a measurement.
{"formula": "SrCa2Pt2", "space_group": "Cmc2_1", "property": "electric field gradients and quadrupole couplings", "method": {"name": "r²SCAN", "program": "dft", "known_error": "These runs use's own PAW data, which differ from the ground state's."}, "notes": ["The gradients are for atoms at rest. Vzz is the tensor's principal value of largest size. A coupling is the size of eQVzz/h, for the isotope's tabulated quadrupole moment Q (Stone, IAEA, INDC(NDS)-0833, 2021). A site's number counts its element's sites in the structure's order.", "Spin–orbit coupling is left out, which can move the gradients at and beside Pt. In our tests it moved some heavy elements' by next to nothing, and Bi's in Bi₂Se₃ by over half."], "caution": "Some of these results are doubtful; see the notes after them.", "structure": {"cell": {"a": 4.362, "b": 13.594, "c": 9.079}, "sites": [["Sr", "4a", 0, 0.0937, 0], ["Ca", "4a", 0, 0.1852, 0.3815], ["Ca", "4a", 0, 0.3854, 0.1502], ["Pt", "4a", 0, 0.2643, 0.6823], ["Pt", "4a", 0, 0.4445, 0.8329]], "relaxed_in": "r²SCAN", "starting_structure": "a calculated one from the Alexandria database"}, "values": {"sites": {"Sr": {"Vzz_1e21_V_per_m2": 5.39, "asymmetry": 0.14, "isotope": "87Sr", "quadrupole_coupling_size_MHz": 39.7, "highest_NQR_line_MHz": 6.61}, "Ca1": {"Vzz_1e21_V_per_m2": 2.59, "asymmetry": 0.31, "isotope": "43Ca", "quadrupole_coupling_size_MHz": 2.56, "highest_NQR_line_MHz": 0.543}, "Ca2": {"Vzz_1e21_V_per_m2": -0.79, "asymmetry": 0.37, "isotope": "43Ca", "quadrupole_coupling_size_MHz": 0.778, "highest_NQR_line_MHz": 0.164}, "Pt1": {"Vzz_1e21_V_per_m2": -17.1, "asymmetry": 0.76, "Vzz_axis": "at 15° to its shortest bond (to Pt)"}, "Pt2": {"Vzz_1e21_V_per_m2": -21.0, "asymmetry": 0.15, "Vzz_axis": "at 15° to its shortest bond (to Pt)"}}}, "ground_state": {"method": "r²SCAN", "program": "dft", "energy_above_hull_meV_per_atom": 60, "magnetic_order": "none"}, "notes_on_the_results": {"notes": ["By Löwdin's projections in the DFT code, Pt1's d orbitals hold 9.21 electrons, and dxy + dx²−y² − (dxz + dyz)/2 − dz² is +0.04, with z along the axis of Vzz; Pt2's d orbitals hold 9.24 electrons, and dxy + dx²−y² − (dxz + dyz)/2 − dz² is +0.02, with z along the axis of Vzz. These counts move charge from anions to cations, so they compare only between sites with like neighbours, and to about 0.03 electron. A positive imbalance makes Vzz more positive, but uneven p orbitals, which aren't counted, often outweigh it.", "The gradient at Pt1 and Pt2 is what is left of large parts that cancel.", "At Sr, Ca1 and Ca2, a coarser mesh of k-points may change the gradient by up to a quarter, or by 0.04 × 10²¹ V/m² where it is small.", "We haven't compared a gradient at Pt1 and Pt2 with measurement, so the known error doesn't cover it."]}, "run_times": {"this_property": ["r²SCAN single point with electric field gradients (10 atoms, 1,470 k-points): 3.0 min on 4 vCPUs (Intel Xeon).", "r²SCAN single point with electric field gradients on a coarser k-mesh as a check (10 atoms, 750 k-points): 2.5 min on 4 vCPUs (Intel Xeon).", "r²SCAN single point (10 atoms, 400 k-points): 23 s on 16 vCPUs (AMD EPYC).", "Together these used 28 vCPU-minutes."]}}